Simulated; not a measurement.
{"series": "Ions by the loss of O2CH from Si(O2CH)X3, in the gas", "what_changes": "the ligand X", "about": "These values are gathered from the members' own records, and the series may have further members that aren't given here. A pair of members is compared in the methods that have both. The methods disagree on it if two put it in opposite orders, each by more than any stated margin, and it's otherwise too close to tell if one is within that margin. Signs are counted likewise. A percentage is null where the mean size is within the margin. Agreement between methods doesn't show that they're right.", "quantities": [{"quantity": "the threshold at 0 K of dissociative attachment, with the electron on what is lost, in eV", "methods_and_checks": ["A threshold is the least energy that an electron has to bring for the parts at rest, with no barrier or resonance calculated, and a negative one means that the step gives out energy. Single points in PySCF, in a triple-zeta basis with diffuse functions (quadruple zeta for CCSD(T)), on ωB97X-D3(BJ) structures, with a shared spin–orbit shift and, unless the value is vertical, zero-point energy. A member may never have been made. Each ion has the lowest form that any start reached. Other isomers weren't searched for, and may lie lower. Thresholds of attachment aren't checked against measurements."], "members": [{"member": "e⁻ + SiMe3(O2CH) → SiMe3 + O2CH⁻ (X = Me)", "ωB97M-V": 2.0, "PBE0-D3(BJ)": 1.76, "r²SCAN-D4": 1.74, "B2GP-PLYP-D3(BJ)": 1.89, "CCSD(T)": 1.94}, {"member": "e⁻ + SiF3(O2CH) → SiF3 + O2CH⁻ (X = F)", "ωB97M-V": 2.01, "PBE0-D3(BJ)": 1.79, "r²SCAN-D4": 1.78, "B2GP-PLYP-D3(BJ)": 1.92, "CCSD(T)": 2.02}, {"member": "e⁻ + SiCl3(O2CH) → SiCl3 + O2CH⁻ (X = Cl)", "ωB97M-V": 1.62, "PBE0-D3(BJ)": 1.38, "r²SCAN-D4": 1.35, "B2GP-PLYP-D3(BJ)": 1.54, "CCSD(T)": 1.63}, {"member": "e⁻ + Si(OMe)3(O2CH) → Si(OMe)3 + O2CH⁻ (X = OMe, methoxo)", "ωB97M-V": 2.12, "PBE0-D3(BJ)": 1.87, "r²SCAN-D4": 1.84, "B2GP-PLYP-D3(BJ)": 2.02}], "agreement": {"margin": 0.05, "all methods": {"on_each_member's_sign": {"agree": 4, "disagree": 0}, "on_each_pair's_order": {"agree": 5, "disagree": 0, "too_close_to_tell": 1}}, "PBE0-D3(BJ) against ωB97M-V": {"on_each_member's_sign": {"agree": 4, "disagree": 0}, "on_each_pair's_order": {"agree": 5, "disagree": 0, "too_close_to_tell": 1}, "mean_difference": -0.237, "mean_absolute_difference_as_percent_of_the_mean_size": 12.3, "mean_absolute_difference_in_changes_between_members_as_percent_of_their_mean_size": 6.0}, "r²SCAN-D4 against ωB97M-V": {"on_each_member's_sign": {"agree": 4, "disagree": 0}, "on_each_pair's_order": {"agree": 5, "disagree": 0, "too_close_to_tell": 1}, "mean_difference": -0.26, "mean_absolute_difference_as_percent_of_the_mean_size": 13.4, "mean_absolute_difference_in_changes_between_members_as_percent_of_their_mean_size": 10.6}, "B2GP-PLYP-D3(BJ) against ωB97M-V": {"on_each_member's_sign": {"agree": 4, "disagree": 0}, "on_each_pair's_order": {"agree": 5, "disagree": 0, "too_close_to_tell": 1}, "mean_difference": -0.095, "mean_absolute_difference_as_percent_of_the_mean_size": 4.9, "mean_absolute_difference_in_changes_between_members_as_percent_of_their_mean_size": 6.6}, "CCSD(T) against ωB97M-V": {"on_each_member's_sign": {"agree": 3, "disagree": 0}, "on_each_pair's_order": {"agree": 2, "disagree": 0, "too_close_to_tell": 1}, "mean_difference": -0.0133, "mean_absolute_difference_as_percent_of_the_mean_size": 1.4, "mean_absolute_difference_in_changes_between_members_as_percent_of_their_mean_size": 17.9}}}, {"quantity": "the threshold at 0 K of dissociative ionisation, in eV", "methods_and_checks": ["A threshold is the least energy that an electron has to bring for the parts at rest, with no barrier or resonance calculated, and a negative one means that the step gives out energy. Single points in PySCF, in a triple-zeta basis with diffuse functions (quadruple zeta for CCSD(T)), on ωB97X-D3(BJ) structures, with a shared spin–orbit shift and, unless the value is vertical, zero-point energy. A member may never have been made. Each ion has the lowest form that any start reached. Other isomers weren't searched for, and may lie lower. The check that follows covers only the members that are marked as within it. On 16 measured thresholds of dissociative ionisation (of halomethanes, three hydrides and three carbonyls), ωB97M-V is off by a mean of 0.25 eV (2.1%), which passes the limit of 3% that was set beforehand, as do its trends."], "members": [{"member": "e⁻ + SiMe3(O2CH) → SiMe3⁺ + O2CH + 2 e⁻ (X = Me)", "ωB97M-V": 11.55, "PBE0-D3(BJ)": 11.33, "r²SCAN-D4": 11.24, "B2GP-PLYP-D3(BJ)": 11.67, "CCSD(T)": 11.77}, {"member": "e⁻ + SiF3(O2CH) → SiF3⁺ + O2CH + 2 e⁻ (X = F)", "ωB97M-V": 14.51, "PBE0-D3(BJ)": 14.36, "r²SCAN-D4": 14.23, "B2GP-PLYP-D3(BJ)": 14.64, "CCSD(T)": 14.67}, {"member": "e⁻ + SiCl3(O2CH) → SiCl3⁺ + O2CH + 2 e⁻ (X = Cl)", "ωB97M-V": 12.87, "PBE0-D3(BJ)": 12.67, "r²SCAN-D4": 12.53, "B2GP-PLYP-D3(BJ)": 12.98, "CCSD(T)": 13.04}, {"member": "e⁻ + Si(OMe)3(O2CH) → Si(OMe)3⁺ + O2CH + 2 e⁻ (X = OMe, methoxo)", "ωB97M-V": 11.57, "PBE0-D3(BJ)": 11.38, "r²SCAN-D4": 11.26, "B2GP-PLYP-D3(BJ)": 11.61}], "agreement": {"margin": 0.05, "all methods": {"on_each_member's_sign": {"agree": 4, "disagree": 0}, "on_each_pair's_order": {"agree": 5, "disagree": 0, "too_close_to_tell": 1}}, "PBE0-D3(BJ) against ωB97M-V": {"on_each_member's_sign": {"agree": 4, "disagree": 0}, "on_each_pair's_order": {"agree": 5, "disagree": 0, "too_close_to_tell": 1}, "mean_difference": -0.19, "mean_absolute_difference_as_percent_of_the_mean_size": 1.5, "mean_absolute_difference_in_changes_between_members_as_percent_of_their_mean_size": 2.2}, "r²SCAN-D4 against ωB97M-V": {"on_each_member's_sign": {"agree": 4, "disagree": 0}, "on_each_pair's_order": {"agree": 5, "disagree": 0, "too_close_to_tell": 1}, "mean_difference": -0.31, "mean_absolute_difference_as_percent_of_the_mean_size": 2.5, "mean_absolute_difference_in_changes_between_members_as_percent_of_their_mean_size": 1.8}, "B2GP-PLYP-D3(BJ) against ωB97M-V": {"on_each_member's_sign": {"agree": 4, "disagree": 0}, "on_each_pair's_order": {"agree": 5, "disagree": 0, "too_close_to_tell": 1}, "mean_difference": 0.1, "mean_absolute_difference_as_percent_of_the_mean_size": 0.8, "mean_absolute_difference_in_changes_between_members_as_percent_of_their_mean_size": 2.8}, "CCSD(T) against ωB97M-V": {"on_each_member's_sign": {"agree": 3, "disagree": 0}, "on_each_pair's_order": {"agree": 3, "disagree": 0}, "mean_difference": 0.183, "mean_absolute_difference_as_percent_of_the_mean_size": 1.4, "mean_absolute_difference_in_changes_between_members_as_percent_of_their_mean_size": 2.0}}}, {"quantity": "the threshold at 0 K of dissociative attachment, with the electron on what remains, in eV", "methods_and_checks": ["A threshold is the least energy that an electron has to bring for the parts at rest, with no barrier or resonance calculated, and a negative one means that the step gives out energy. Single points in PySCF, in a triple-zeta basis with diffuse functions (quadruple zeta for CCSD(T)), on ωB97X-D3(BJ) structures, with a shared spin–orbit shift and, unless the value is vertical, zero-point energy. A member may never have been made. Each ion has the lowest form that any start reached. Other isomers weren't searched for, and may lie lower. Thresholds of attachment aren't checked against measurements."], "members": [{"member": "e⁻ + SiMe3(O2CH) → SiMe3⁻ + O2CH (X = Me)", "ωB97M-V": 4.58, "PBE0-D3(BJ)": 4.38, "r²SCAN-D4": 4.26, "B2GP-PLYP-D3(BJ)": 4.73, "CCSD(T)": 4.6}, {"member": "e⁻ + SiF3(O2CH) → SiF3⁻ + O2CH (X = F)", "ωB97M-V": 2.96, "PBE0-D3(BJ)": 2.84, "r²SCAN-D4": 2.82, "B2GP-PLYP-D3(BJ)": 3.22, "CCSD(T)": 3.21}, {"member": "e⁻ + SiCl3(O2CH) → SiCl3⁻ + O2CH (X = Cl)", "ωB97M-V": 2.09, "PBE0-D3(BJ)": 1.93, "r²SCAN-D4": 1.87, "B2GP-PLYP-D3(BJ)": 2.3, "CCSD(T)": 2.29}, {"member": "e⁻ + Si(OMe)3(O2CH) → Si(OMe)3⁻ + O2CH (X = OMe, methoxo)", "ωB97M-V": 4.08, "PBE0-D3(BJ)": 3.9, "r²SCAN-D4": 3.82, "B2GP-PLYP-D3(BJ)": 4.33}], "agreement": {"margin": 0.05, "all methods": {"on_each_member's_sign": {"agree": 4, "disagree": 0}, "on_each_pair's_order": {"agree": 6, "disagree": 0}}, "PBE0-D3(BJ) against ωB97M-V": {"on_each_member's_sign": {"agree": 4, "disagree": 0}, "on_each_pair's_order": {"agree": 6, "disagree": 0}, "mean_difference": -0.165, "mean_absolute_difference_as_percent_of_the_mean_size": 4.8, "mean_absolute_difference_in_changes_between_members_as_percent_of_their_mean_size": 3.0}, "r²SCAN-D4 against ωB97M-V": {"on_each_member's_sign": {"agree": 4, "disagree": 0}, "on_each_pair's_order": {"agree": 6, "disagree": 0}, "mean_difference": -0.235, "mean_absolute_difference_as_percent_of_the_mean_size": 6.9, "mean_absolute_difference_in_changes_between_members_as_percent_of_their_mean_size": 6.8}, "B2GP-PLYP-D3(BJ) against ωB97M-V": {"on_each_member's_sign": {"agree": 4, "disagree": 0}, "on_each_pair's_order": {"agree": 6, "disagree": 0}, "mean_difference": 0.218, "mean_absolute_difference_as_percent_of_the_mean_size": 6.3, "mean_absolute_difference_in_changes_between_members_as_percent_of_their_mean_size": 4.3}, "CCSD(T) against ωB97M-V": {"on_each_member's_sign": {"agree": 3, "disagree": 0}, "on_each_pair's_order": {"agree": 3, "disagree": 0}, "mean_difference": 0.157, "mean_absolute_difference_as_percent_of_the_mean_size": 4.9, "mean_absolute_difference_in_changes_between_members_as_percent_of_their_mean_size": 9.2}}}]}